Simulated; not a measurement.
{"series": "Permittivity and gap: perovskite ATiO₃ with 1 La for A and 1 Ga for Ti in 8 formula units, with its cations in a quasi-random order, stress-free", "what_changes": "A", "about": "These values are gathered from the members' own records, and the series may have further members that aren't given here. A pair of members is compared in the methods that have both. The methods disagree on it if two put it in opposite orders, each by more than any stated margin, and it's otherwise too close to tell if one is within that margin. Signs are counted likewise. A percentage is null where the mean size is within the margin. Agreement between methods doesn't show that they're right.", "quantities": [{"quantity": "1000 over the mean static permittivity", "methods_and_checks": [{"for": ["Ba"], "about": "DFT in VASP at 0 K, in small ordered cells, from structures that the learned potential PET-MAD proposed. Each functional has its own relaxations. A ferroelectric cell's permittivity is that of one frozen domain. So a dopant or strain that makes it more polar can lower it here, and yet raise it at room temperature, by bringing the Curie point nearer. No such permittivity has a check against measurements. Of the checks against measurements that bear on such cells, r²SCAN+rVV10 passed 2 and missed 3, as the members' records say. It missed the check of changes with doping and alloying. A doped cell is one arrangement in one shape of cell, either of which can decide the sign of a change."}, {"for": ["Ca"], "about": "DFT in VASP at 0 K, in small ordered cells, from structures that the learned potential PET-MAD proposed. Each functional has its own relaxations. A ferroelectric cell's permittivity is that of one frozen domain. So a dopant or strain that makes it more polar can lower it here, and yet raise it at room temperature, by bringing the Curie point nearer. No such permittivity has a check against measurements. Of the checks against measurements that bear on such cells, r²SCAN+rVV10 passed 2 and missed 3, as the members' records say. It missed the check of changes with doping and alloying. A doped cell is one arrangement in one shape of cell, either of which can decide the sign of a change. Undoped CaTiO₃'s permittivity in r²SCAN+rVV10 is about 290 to 590 along its axes, against a measured 170 at room temperature (quoted by Železný and others)."}, {"for": ["Sr"], "about": "DFT in VASP at 0 K, in small ordered cells, from structures that the learned potential PET-MAD proposed. Each functional has its own relaxations. A ferroelectric cell's permittivity is that of one frozen domain. So a dopant or strain that makes it more polar can lower it here, and yet raise it at room temperature, by bringing the Curie point nearer. No such permittivity has a check against measurements. Of the checks against measurements that bear on such cells, r²SCAN+rVV10 passed 2 and missed 3, as the members' records say. It missed the check of changes with doping and alloying. A doped cell is one arrangement in one shape of cell, either of which can decide the sign of a change. Undoped SrTiO₃ is slightly ferroelectric here in r²SCAN+rVV10 and PBEsol, but not in the LDA, so a change that undoes this can raise its permittivity. The real crystal isn't polar even when cold, because of its ions' quantum motion, which is left out here."}], "members": [{"member": "Ba", "note": "By formal charges, its ions' shifts give a polarisation in µC/cm² of 16.4 in r²SCAN+rVV10, 16.5 in PBEsol and 11 in the LDA. Its own record lists a doubt.", "r²SCAN+rVV10": 13.5, "PBEsol": 12.0, "LDA": 6.6}, {"member": "Ca", "note": "By formal charges, its ions' shifts give a polarisation in µC/cm² of 3.8 in r²SCAN+rVV10, 4.7 in PBEsol and 1.7 in the LDA. Its own record lists a doubt.", "r²SCAN+rVV10": 6.0, "PBEsol": 6.1, "LDA": 7.5}, {"member": "Sr", "note": "By formal charges, its ions' shifts give a polarisation in µC/cm² of 3.3 in r²SCAN+rVV10, 4.9 in PBEsol and 1.3 in the LDA. Its own record lists a doubt.", "r²SCAN+rVV10": 2.9, "PBEsol": 2.6, "LDA": 4.7}], "agreement": {"margin": 0.3, "all methods": {"on_each_member's_sign": {"agree": 3, "disagree": 0}, "on_each_pair's_order": {"agree": 2, "disagree": 1}}, "PBEsol against r²SCAN+rVV10": {"on_each_member's_sign": {"agree": 3, "disagree": 0}, "on_each_pair's_order": {"agree": 3, "disagree": 0}, "mean_difference": -0.567, "mean_absolute_difference_as_percent_of_the_mean_size": 8.5, "mean_absolute_difference_in_changes_between_members_as_percent_of_their_mean_size": 15.1}, "LDA against r²SCAN+rVV10": {"on_each_member's_sign": {"agree": 3, "disagree": 0}, "on_each_pair's_order": {"agree": 2, "disagree": 1}, "mean_difference": -1.2, "mean_absolute_difference_as_percent_of_the_mean_size": 45.5, "mean_absolute_difference_in_changes_between_members_as_percent_of_their_mean_size": 82.1}}}, {"quantity": "the permittivity between fields of ±1 MV/cm along the most polarisable axis", "methods_and_checks": ["DFT in VASP at 0 K, in small ordered cells, from structures that the learned potential PET-MAD proposed. Each functional has its own relaxations. Of the checks against measurements that bear on such cells, r²SCAN+rVV10 passed none and missed 1, as the members' records say. A doped cell is one arrangement in one shape of cell, either of which can decide the sign of a change."], "members": [{"member": "Ba", "note": "The field switches it in every functional. Its own record lists a doubt.", "r²SCAN+rVV10": 226.0, "PBEsol": 230.0, "LDA": 199.0}, {"member": "Ca", "note": "Its own record lists a doubt.", "r²SCAN+rVV10": 126.0, "PBEsol": 138.0, "LDA": 101.0}, {"member": "Sr", "note": "The field switches it in r²SCAN+rVV10 and PBEsol. Its own record lists a doubt.", "r²SCAN+rVV10": 183.0, "PBEsol": 209.0, "LDA": 144.0}], "agreement": {"margin": 6.0, "all methods": {"on_each_member's_sign": {"agree": 3, "disagree": 0}, "on_each_pair's_order": {"agree": 3, "disagree": 0}}, "PBEsol against r²SCAN+rVV10": {"on_each_member's_sign": {"agree": 3, "disagree": 0}, "on_each_pair's_order": {"agree": 3, "disagree": 0}, "mean_difference": 14.0, "mean_absolute_difference_as_percent_of_the_mean_size": 7.9, "mean_absolute_difference_in_changes_between_members_as_percent_of_their_mean_size": 22.0}, "LDA against r²SCAN+rVV10": {"on_each_member's_sign": {"agree": 3, "disagree": 0}, "on_each_pair's_order": {"agree": 3, "disagree": 0}, "mean_difference": -30.3, "mean_absolute_difference_as_percent_of_the_mean_size": 17.0, "mean_absolute_difference_in_changes_between_members_as_percent_of_their_mean_size": 14.0}}}, {"quantity": "the gap, in eV", "methods_and_checks": ["DFT in VASP at 0 K, in small ordered cells, from structures that the learned potential PET-MAD proposed. Each functional has its own relaxations, but for the hybrids and any G₀W₀, which are on the r²SCAN+rVV10 structures. Of the checks against measurements that bear on such cells, HSE06 passed 1 and missed none, as the members' records say. A doped cell is one arrangement in one shape of cell, either of which can decide the sign of a change."], "members": [{"member": "Ba", "note": "Its own record lists a doubt.", "r²SCAN+rVV10": 2.63, "PBEsol": 2.24, "LDA": 2.06, "HSE06": 3.76, "dielectric-dependent hybrid": 3.75}, {"member": "Ca", "note": "Its own record lists a doubt.", "r²SCAN+rVV10": 2.77, "PBEsol": 2.41, "LDA": 2.39, "HSE06": 3.95, "dielectric-dependent hybrid": 3.93}, {"member": "Sr", "note": "Its own record lists a doubt.", "r²SCAN+rVV10": 2.41, "PBEsol": 2.06, "LDA": 2.03, "HSE06": 3.54, "dielectric-dependent hybrid": 3.53}], "agreement": {"margin": 0.02, "all methods": {"on_each_member's_sign": {"agree": 3, "disagree": 0}, "on_each_pair's_order": {"agree": 3, "disagree": 0}}, "PBEsol against r²SCAN+rVV10": {"on_each_member's_sign": {"agree": 3, "disagree": 0}, "on_each_pair's_order": {"agree": 3, "disagree": 0}, "mean_difference": -0.367, "mean_absolute_difference_as_percent_of_the_mean_size": 14.1, "mean_absolute_difference_in_changes_between_members_as_percent_of_their_mean_size": 11.1}, "LDA against r²SCAN+rVV10": {"on_each_member's_sign": {"agree": 3, "disagree": 0}, "on_each_pair's_order": {"agree": 3, "disagree": 0}, "mean_difference": -0.443, "mean_absolute_difference_as_percent_of_the_mean_size": 17.0, "mean_absolute_difference_in_changes_between_members_as_percent_of_their_mean_size": 52.8}, "HSE06 against r²SCAN+rVV10": {"on_each_member's_sign": {"agree": 3, "disagree": 0}, "on_each_pair's_order": {"agree": 3, "disagree": 0}, "mean_difference": 1.15, "mean_absolute_difference_as_percent_of_the_mean_size": 44.0, "mean_absolute_difference_in_changes_between_members_as_percent_of_their_mean_size": 13.9}, "dielectric-dependent hybrid against r²SCAN+rVV10": {"on_each_member's_sign": {"agree": 3, "disagree": 0}, "on_each_pair's_order": {"agree": 3, "disagree": 0}, "mean_difference": 1.13, "mean_absolute_difference_as_percent_of_the_mean_size": 43.5, "mean_absolute_difference_in_changes_between_members_as_percent_of_their_mean_size": 11.1}}}]}